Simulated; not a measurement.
{"step": "RuO3* → RuO2* + O*", "face": "CsCl-type RuSi(110)", "about": "Part of a network of reactions for the thermal atomic layer deposition of RuSi on itself. The slab was cut from the crystal at rev-vdW-DF2's lattice (a = 2.931 Å), and is 6.3 Å thick, with its lowest 50% of atoms held and Ru and Si outermost. In rev-vdW-DF2 it had the lowest surface energy of 8 endings of 5 low-index faces that aren't polar, each in its smallest cell, at chemical potentials midway between those of the film's equilibria with its two neighbouring solids. In rev-vdW-DF2's tests of this slab with Cl, CO and an adatom, a finer k-mesh than the energies' moved an energy of adsorption by up to 0.03 eV (1.5%), a wider cell (where the site was the same) by 0.02 eV (1.1%), and more held layers by 0.04 eV (2.2%), where the percentages are of those energies' mean size. The film is taken to be this form of the crystal, though it may grow in another, or be amorphous.", "method": "Plane-wave PAW DFT in our DFT code. rev-vdW-DF2 made the structures and vibrations, from starts that learned potentials proposed, and r²SCAN+rVV10, optB88-vdW and RPBE are single points on those structures. optB88-vdW is close kin to rev-vdW-DF2, so their agreement shows little, and RPBE has no dispersion, so it binds large fragments too weakly. A star marks what is adsorbed. Each fragment is alone in its cell on a clean face, where a film that grows is crowded and rough. Energies are electronic, with no zero-point energy unless they say so. The slab is Ru32Si32, with its lowest 32 atoms held, in a cell of 0.97 nm² by 22.5 Å, with a dipole correction. Its k-mesh is 2×2 shifted for structures and 3×3 for energies, which are extrapolated from a Gaussian smearing of 0.2 eV. Each energy had a search for lower electronic states. rev-vdW-DF2's also tested for a magnet, and the other methods have spin only where it found one. Wavenumbers are with the slab held still, so by the reduced mass the stretch of a bond to one of its atoms is too low, by up to about half where that atom is much the lighter. Reactants and products are each at their lowest found, and apart, from runs that aren't among those timed here. Free molecules and solids were relaxed in rev-vdW-DF2 too, in cells and meshes of their own, and each method has one cutoff for them and the slab. Atoms count as bonded within 1.22 times the sum of their covalent radii plus 0.1 Å, and hollows of different stacking aren't told apart.", "search": "The learned potential PET-MAD began 18 scans and 40 guesses with the bonds half made, and refined the lowest, which it also tried at 24 other places. Another learned potential climbed from 32 copies of the lowest tops. DFT tried 2 of the lowest paths, and a lower one may exist. Moves between sites and conformers are taken to be faster than the step. One calculator jumped between all these structures, which is the likely cause of any warning on its trajectory's energy.", "known_errors": ["Against 15 barriers of small molecules on Ru, Rh, Ir and NiAl, derived from measurements (three are those of functionals that match molecular beams, one of them RPBE), the mean absolute error was 0.41 eV (46% of the mean size) in rev-vdW-DF2, 0.50 (55%) in r²SCAN+rVV10, 0.35 (39%) in optB88-vdW and 0.16 (18%) in RPBE. On average rev-vdW-DF2 put the 7 from the gas 0.56 eV (77%) too low, the 5 splittings on the surface 0.29 eV (31%) too low and the 3 recombinations 0.28 eV (22%) too high. In rev-vdW-DF2, 29 differences between them of over 0.2 eV (0.87 on average) were 58% off, and 86% had the right sign. So rev-vdW-DF2 missed our pass mark (0.2 eV and 25%, with differences under 50% off and 85% right in sign). RPBE met it. Trends between faces are barely tested. No measured case had a halogen, a precursor or a large ligand, or was on Mo or a silicide.", "In all 26 whole reactions that were checked against tabulated enthalpies (of metal halides, carbonyls and RuO₄), all four methods put the way from the gaseous precursor to the film too far uphill, by a mean 1.6 to 1.9 eV a molecule (47% to 57% of the mean size). Their spread doesn't show this error, and how it's shared among the steps is unknown.", "A random 162 steps were searched again on PET-MAD alone, about three times as hard and from another seed. In rev-vdW-DF2 its top was over 0.1 eV lower (about 14% of a typical barrier) in 24, and that much higher in 11. Only 10 of the lower ones were converged saddles that lead to the products, and those were at most 0.5 eV lower.", "As a test of the program alone, VASP made r²SCAN+rVV10 single points on the same structures for 1099 steps of smaller fragments without spin. Its barriers differed from our DFT code's by a mean 0.004 eV (0.6% of their mean size), and by at most 0.03."], "outcome": "On the lowest proposed path DFT couldn't converge this step's saddle, so the barrier is only an estimate, which may be too high or too low. The top is no stationary point: DFT relaxed it with its reacting coordinates held where PET-MAD's path was highest, and with springs on any other bond within the adsorbate that was about to part. ", "in_rev-vdW-DF2": {"apart": {"RuO2*": "Ru to 2 Ru; O to 1 Si (×2)", "O*": "O to 2 Ru and 1 Si"}, "at_the_top": {"bonds_to_the_slab_Å": {"Ru1–Si(s)": [2.35, 2.87], "Ru1–Ru(s)": [2.49], "O3–Si(s)": [1.67], "O3–Ru(s)": [2.34], "O4–Si(s)": [1.65], "O4–Ru(s)": [2.21]}, "own_bonds_Å": {"Ru1–O2": 1.7, "Ru1–O3": 2.06, "Ru1–O4": 2.37}, "bader_charge_e": -2.56, "bader_charges_e": {"Ru1": 0.74, "O2": -0.67, "O3": -1.29, "O4": -1.34}, "work_function_eV": {"clean": 5.14, "with_it": 5.28}, "d_band_centre_of_the_bonded_atoms_when_clean_eV": -1.33, "largest_move_of_a_slab_atom_Å": 1.52, "wavenumbers_cm-1": "62i 97 140 178 197 213 237 320 439 614 701 859", "structure_Å": "Ru1 0.00 0.00 1.78; O2 -1.36 -0.70 2.53; O3 2.01 -0.40 1.92; O4 1.29 1.96 1.45; Si(s) 0.29 -1.28 -0.17; Si(s) 2.64 1.02 1.30; Ru(s) -0.83 1.28 -0.20; Ru(s) 2.84 -1.31 -0.07; Ru(s) 0.98 3.53 -0.07"}}, "notes": ["RuO3* has no energy, as no state of it was found.", "Another path has a saddle in rev-vdW-DF2, at +0.65 eV from this top.", "No barrier was sought between the gas and its adsorbed state."], "doubts": ["Some of these results are doubtful; see the notes after them."], "notes_on_the_results": {"doubts": ["RuO2* moves an atom of the slab by 1.56 Å, so it doesn't simply lie on the face as that was cut.", "The top moves an atom of the slab by 1.52 Å, so it doesn't simply lie on the face as that was cut."]}, "run_times": ["a search for a fragment's poses with the learned potential PET-MAD (68 atoms): 393 s on 16 vCPUs (AMD EPYC).", "a search for a step's saddles with the learned potential PET-MAD (68 atoms): 856 s on 16 vCPUs (AMD EPYC).", "rev-vdW-DF2 search for a saddle and its ends in our DFT code, with the learned potential PET-MAD choosing the steps, 2 runs (68 atoms): 379 to 864 s each on 16 vCPUs (AMD EPYC).", "rev-vdW-DF2 relaxation of a slab in our DFT code (64 atoms): 22 s on 16 vCPUs (AMD EPYC).", "rev-vdW-DF2 single point on a slab in our DFT code, with a search for lower electronic states, 3 runs (64 to 68 atoms): 13 to 248 s each on 16 vCPUs (AMD EPYC).", "r²SCAN+rVV10 single point on a slab in our DFT code, with a search for lower electronic states, 2 runs (64 to 68 atoms): 57 to 177 s each on 16 vCPUs (AMD EPYC).", "optB88-vdW single point on a slab in our DFT code, with a search for lower electronic states, 2 runs (64 to 68 atoms): 25 to 48 s each on 16 vCPUs (AMD EPYC).", "RPBE single point on a slab in our DFT code, with a search for lower electronic states, 2 runs (64 to 68 atoms): 15 to 31 s each on 16 vCPUs (AMD EPYC).", "searches for saddles and their ends with a learned potential, and not DFT (68 atoms): 22 s on one shared H100.", "rev-vdW-DF2 force constants of an adsorbate by finite differences in our DFT code (68 atoms): 299 s on 16 vCPUs (AMD EPYC)."]}